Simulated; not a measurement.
{"formula": "RbNaMgP2O7", "space_group": "Cmc2_1", "property": "refractive index and optical absorption", "method": {"name": "r²SCAN by independent particles, moved to HSE06's gap, without excitons, local fields, phonons or spin–orbit coupling", "program": "dft", "known_error": "In our tests on 54 crystals with direct gaps over 1.2 eV, it missed the refractive index measured below the gap by 3% on average, while Abbe numbers were about a quarter too high, and absorption near the edge was often only half the measured."}, "notes": ["The remaining notes are on the crystal's structure and ground state.", "A real form can lie above another if it is made at high pressure or temperature. DFT can also misrank two forms, as r²SCAN puts rutile above anatase, and hcp Co above bcc.", "The gap in r²SCAN is typically 20 to 30% too narrow, by our tests."], "structure": {"cell": {"a": 5.263, "b": 14.444, "c": 9.746}, "sites": [["Rb", "4a", 0, 0.1011, 0], ["Na", "4a", 0, 0.3611, 0.1942], ["Mg", "4a", 0, 0.1874, 0.4302], ["P", "4a", 0, 0.285, 0.7369], ["P", "4a", 0, 0.4445, 0.9092], ["O", "4a", 0, 0.2725, 0.5835], ["O", "4a", 0, 0.3963, 0.7566], ["O", "4a", 0, 0.4538, 0.38], ["O", "8b", 0.2369, 0.409, 0.9828], ["O", "8b", 0.2404, 0.2489, 0.8049]], "relaxed_in": "r²SCAN", "starting_structure": "a calculated one from the Materials Cloud three-dimensional crystals database, as copied in the data set Massive Atomic Diversity"}, "values": {"refractive_index_at_long_wavelengths": 1.49, "electronic_permittivity": 2.23, "refractive_index_at_589_nm": 1.5, "birefringence_at_long_wavelengths": 0.004, "birefringence_at_589_nm": 0.004, "abbe_number": 79, "onset_of_direct_absorption_at_1_per_μm_eV": 7.5, "onset_above_band_gap_eV": 1.54, "onset_of_direct_absorption_at_10_per_μm_eV": 8.31, "direct_absorption_at_589_nm_per_μm": 0, "efficiency_of_an_ideal_solar_cell_0.5_μm_thick_by_direct_absorption_percent": 0.0}, "ground_state": {"method": "r²SCAN", "program": "dft", "energy_above_hull_meV_per_atom": 6, "magnetic_order": "none"}, "notes_on_the_results": {"notes": ["Every transition is moved up by 1.09 eV, which makes the least direct gap 5.97 eV, as in HSE06. That is also its band gap, to within 0.02 eV.", "The transition across r²SCAN's least direct gap, at Γ, is forbidden or nearly so: its Kane energy 2|p|²/m is under 0.01 eV. The first transition at that point whose mean Kane energy is 1 eV or more lies 1.71 eV higher.", "Direct absorption that is under 1 per μm, but can still matter in a thick piece, begins at the least direct gap of 5.97 eV.", "Some polarisation reaches 1 per μm at 7.14 eV, and at 7.68 eV all of them do, a spread of 0.54 eV. By axis, it is first reached at 7.14 eV along a, 7.64 eV along b and 7.68 eV along c.", "Up to 13 eV, the mean ε₂, smoothed, has a peak of 2.4 at 11.4 eV.", "The onsets share the error of HSE06's gap. In our tests on crystals other than halides to which it gave 4 to 6 eV, HSE06 missed 14 measured band gaps by 0.4 eV on average, nearly always too narrow, and 28 edges of absorption by as much, either way.", "The remaining notes are on the crystal's structure and ground state.", "The crystal lies 6 meV per atom above another structure of this formula, a measured one (COD 4127085) in space group Pna2_1."]}, "run_times": {"this_property": ["HSE06 single point with band energies (24 atoms, 24 k-points, bands at 3 k-points): 31 s on 16 vCPUs (AMD EPYC).", "r²SCAN single point with independent-particle optics, 2 runs (24 atoms, 48 k-points): 54 s (1 k-point for the optics, 48 empty bands) and 13 min (77 empty bands) on 4 vCPUs (AMD EPYC).", "Together these used 63 vCPU-minutes."]}}